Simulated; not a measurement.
{"step": "Zn–O + H₂ → Zn–H + H–O", "site": "one of the stack's own Zn–O bonds", "place": "1.6 Å into the amorphous InGa₃Zn₂O₈ from interface 1, amorphous InGa₃Zn₂O₈ under amorphous Al₂O₃", "stack": "amorphous Al₂O₃ on amorphous InGa₃Zn₂O₈", "series": ["the reactions of one bond (at Zn59–O84, one of the stack's own Zn–O bonds) in a stack of amorphous Al₂O₃ on amorphous InGa₃Zn₂O₈, by the reagent", "the step X–Y + H₂ → X–H + H–Y (X and Y are the bond's own atoms), at the bonds of one interface in a stack of amorphous Al₂O₃ on amorphous InGa₃Zn₂O₈, at interface 1, amorphous InGa₃Zn₂O₈ under amorphous Al₂O₃"], "model": "The clean cell has 270 atoms and is 11.0 × 11.0 Å in the plane. It repeats 14 Å of amorphous InGa₃Zn₂O₈ and 11 Å of amorphous Al₂O₃, with no vacuum. The periodic stack has 14 Å of amorphous InGa₃Zn₂O₈ and 11 Å of amorphous Al₂O₃, with two abrupt interfaces and no hydrogen. Both glasses were melted and quenched together, with walls to keep their cations from mixing, on the learned potential NEP89, and then annealed on the learned potential PET-MAD, while a restraint kept the layers from polarising along the normal. This one was chosen from 8 that r²SCAN relaxed, by their energies, gaps, built-in fields and odd coordinations. It was quenched as InGaZnO₄, and Ga then replaced half of the In, evenly in depth and on the sites with fewer neighbours. r²SCAN aged it by keeping whichever of 1022 local disturbances lowered it, and relaxed its atoms and its period at a fixed area. The glass rearranged on that replacement, with atoms moving by up to 2.2 Å, so a site may have other neighbours than in the InGaZnO₄ stack. It is one model of many possible local structures.", "method": "Plane-wave PAW DFT in our DFT code, with waves that fade out about a cutoff of 510 eV and end at 561, the one k-point (¼, ¼, ¼) and 0.01 eV of Gaussian smearing. A model of springs sketched routes for this step, with its possible partners and the sides from which they meet. PET-MAD and another learned potential followed those, and proposed 2 routes. The meta-GGA r²SCAN took a single point at each one's top, and relaxed the ends of each, with all atoms free in a fixed lattice. It ran a climbing-image nudged elastic band of five inner images on 2 of them, and the one with about the lowest top is given, with a preference for the named bonds and for low ends. The screened hybrid HSE06 then relaxed that route's ends and band again. The values in the double range-separated hybrid HISS are single points on HSE06's structures. The values in r²SCAN+rVV10 and the GGA RPBE are single points on r²SCAN's structures. The periodic images of each stage's fitted dipole are removed by this study's own model of layered dielectrics. Every functional's start, top and end were solved with a search for lower electronic states. This is one step at one site of one model, and another mechanism can be lower. The energies have no vibrations, tunnelling or temperature.", "known_errors": "Against 10 measured activation energies of H₂'s reaction with dangling bonds and of the H's loss, with zero-point terms, HSE06 was 0.35 eV off on average (16% of their size). That missed our marks, but beat predicting no change between like cases. The others' mean misses were: HISS 0.36 eV (17%), r²SCAN 0.39 eV (18%). At the Si and Ge of a channel, its barriers counted from H₂ in the gas were on average 0.33 eV too low (21%), and its energies to free an H atom 0.48 eV too high (18%). Some of the measured barriers count from H₂ dissolved in the oxide, which could move that first error by 0.1 eV (6%) either way. Those are all in Si, SiGe, SiC or SiO₂, and no other material's, passivant's or step's energy was checked. In 162 cases drawn at random, a wider search from another seed found a top over 0.1 eV lower in r²SCAN for 11, by up to 1.05 eV (65% of its barrier). In 124 cases, VASP's r²SCAN barrier on the same structures differed by 0.01 eV on average (0.9%).", "notes": ["The two paths differ in whether Al150–O236 changes, so some of the functionals' spread may come from that."], "conventions": "The reaction energy is the end's less the start's. Each is this route's own local minimum, with the reactants or the products side by side, and their lowest form can lie well under it. Atoms keep their numbers in the clean stack, but for added ones and the site's own H, which follow those, and z runs across the layers. Each near atom is given in one periodic image, so a bond may cross the cell's edge. An IAO charge is an atom's charge in our DFT code's intrinsic atomic orbitals.", "bonds_in_HSE06": {"broken": ["Ga3–O103", "Ga25–O117", "Zn59–O84", "H271–H272"], "formed": ["Ga7–O117", "Zn59–H271", "O84–H272", "Al150–O236"]}, "barrier_eV": {"HSE06": 0.47, "HISS": 0.49, "r²SCAN": 0.46, "r²SCAN+rVV10": 0.46, "RPBE": 0.41}, "reverse_barrier_eV": {"HSE06": 0.3, "HISS": 0.33, "r²SCAN": 0.23, "r²SCAN+rVV10": 0.23, "RPBE": 0.13}, "reaction_energy_eV": {"HSE06": 0.17, "HISS": 0.16, "r²SCAN": 0.23, "r²SCAN+rVV10": 0.23, "RPBE": 0.28}, "eV over the neutral site alone and H₂ in the gas": {"start": {"HSE06": 0.93, "HISS": 0.9, "r²SCAN": 0.84, "r²SCAN+rVV10": 0.72, "RPBE": 1.24}, "top": {"HSE06": 1.4, "HISS": 1.39, "r²SCAN": 1.3, "r²SCAN+rVV10": 1.18, "RPBE": 1.65}, "end": {"HSE06": 1.1, "HISS": 1.06, "r²SCAN": 1.07, "r²SCAN+rVV10": 0.95, "RPBE": 1.52}}, "agreement_of_the_functionals": {"spread_of_the_barrier": "0.08 eV, or 17% of HSE06's barrier", "all_give_the_reaction_energy_one_sign": true}, "paths": {"HSE06": {"distance_along_it_angstrom": [0.0, 0.69, 1.26, 1.9, 2.6, 3.1, 3.65], "uncorrected_energy_eV": [0.0, 0.13, 0.31, 0.37, 0.48, 0.21, 0.18], "lengths_angstrom": {"Ga3–O103": [2.16, 2.25, 2.33, 2.43, 2.55, 2.59, 2.63], "Ga7–O117": [3.02, 2.72, 2.29, 2.06, 2.01, 1.96, 1.95], "Ga25–O117": [1.97, 2.04, 2.28, 2.72, 2.81, 2.82, 2.81], "Zn59–O84": [2.16, 2.41, 2.63, 2.83, 2.9, 2.9, 2.95], "Zn59–H271": [2.37, 2.34, 2.29, 2.16, 1.82, 1.66, 1.66], "O84–H272": [2.02, 1.85, 1.85, 1.81, 1.36, 1.01, 1.0], "Al150–O236": [2.62, 2.56, 2.52, 2.45, 2.4, 2.39, 2.27], "H271–H272": [0.74, 0.75, 0.76, 0.77, 0.89, 1.28, 1.33]}}, "r²SCAN": {"distance_along_it_angstrom": [0.0, 0.15, 0.76, 1.5, 2.09, 2.54, 3.11], "uncorrected_energy_eV": [0.0, 0.01, 0.13, 0.31, 0.46, 0.28, 0.24], "lengths_angstrom": {"Ga3–O103": [2.16, 2.17, 2.23, 2.31, 2.39, 2.44, 2.58], "Ga7–O117": [2.98, 2.93, 2.67, 2.26, 2.13, 2.04, 1.97], "Ga25–O117": [1.97, 1.98, 2.04, 2.18, 2.28, 2.36, 2.69], "Zn59–O84": [2.17, 2.21, 2.52, 2.85, 2.89, 2.88, 2.94], "Zn59–H271": [2.36, 2.37, 2.3, 2.11, 1.82, 1.66, 1.65], "O84–H272": [2.01, 1.96, 1.85, 1.73, 1.33, 1.03, 1.01], "H271–H272": [0.74, 0.74, 0.75, 0.77, 0.9, 1.24, 1.3]}}}, "hydrogen's_vibrations_in_r²SCAN": {"moving_atoms_with_all_others_held": ["H271", "H272"], "harmonic_modes_per_cm": {"start": [313, 458, 489, 693, 783, 4376], "top": ["447i", 460, 909, 1237, 1459, 2231], "end": [516, 874, 1101, 1269, 1491, 2694], "H₂ in the gas": [4437]}, "zero_point_energy_to_add_eV": {"barrier": {"H": -0.051, "D": -0.036}, "top_over_H₂_in_the_gas": {"H": 0.12, "D": 0.08}, "reverse_barrier": {"H": -0.102, "D": -0.072}, "reaction_energy": {"H": 0.052, "D": 0.037}}}, "rates": {"about": "Estimates as (kT/h) exp(−barrier/kT), with any zero-point term above, and with no entropy or tunnelling. They are for atoms that already lie as at that end, so the supply of a reactant isn't in them. A barrier under 0.15 eV has none, nor has a path with no top between its ends, or an end that is held or that lies over a dip. The isotope ratio is from the harmonic partition functions of the modes above. An error of 0.1 eV is a factor of 18 at 125 °C, and of 6 at 400 °C.", "forward at 125 °C": {"log10_per_second": {"HSE06": 7.6, "HISS": 7.4, "r²SCAN": 7.7, "r²SCAN+rVV10": 7.7, "RPBE": 8.4}, "spread_in_decades": 1.0, "rate_over_that_with_D_for_every_moving_H": 2.4}, "forward at 400 °C": {"log10_per_second": {"HSE06": 10.0, "HISS": 9.9, "r²SCAN": 10.1, "r²SCAN+rVV10": 10.1, "RPBE": 10.5}, "spread_in_decades": 0.6, "rate_over_that_with_D_for_every_moving_H": 2.1}, "reverse at 125 °C": {"log10_per_second": {"HSE06": 10.4, "HISS": 10.0}, "spread_in_decades": 0.4, "rate_over_that_with_D_for_every_moving_H": 2.5}, "reverse at 400 °C": {"log10_per_second": {"HSE06": 11.7, "HISS": 11.4}, "spread_in_decades": 0.3, "rate_over_that_with_D_for_every_moving_H": 1.8}}, "electrons_in_HSE06": {"gap of amorphous InGa₃Zn₂O₈, eV": 2.86, "start": {"iao_charges": {"H271": 0.02, "H272": 0.01, "Zn59": 1.52, "O84": -0.91}}, "top": {"iao_charges": {"H271": -0.23, "H272": 0.14, "Zn59": 1.51, "O84": -0.81}, "localised orbitals over the valence edge of amorphous InGa₃Zn₂O₈": [{"eV": -0.34, "spin": "both", "filling": 1.0, "largest_shares": {"O84": 0.19, "O225": 0.05, "O241": 0.04, "O248": 0.03}}, {"eV": 0.6, "spin": "both", "filling": 1.0, "largest_shares": {"O84": 0.33, "H271": 0.21, "O112": 0.12, "H272": 0.07}}]}, "end": {"iao_charges": {"H271": -0.44, "H272": 0.3, "Zn59": 1.47, "O84": -0.74}, "localised orbitals over the valence edge of amorphous InGa₃Zn₂O₈": [{"eV": 0.83, "spin": "both", "filling": 1.0, "largest_shares": {"H271": 0.35, "O112": 0.15, "Zn59": 0.09, "O90": 0.08}}]}}, "ends_in_HSE06": {"start": [{"atom": "H271", "bonds_angstrom": {"H272": 0.742}}, {"atom": "H272", "bonds_angstrom": {"H271": 0.742}}, {"atom": "Zn59", "bonds_angstrom": {"O138": 1.942, "O112": 1.96, "O241": 2.009, "O84": 2.161}, "bond_angles_degrees": [80.9, 95.0, 104.2, 118.4, 124.1, 124.4]}, {"atom": "O84", "bonds_angstrom": {"Ga7": 1.846, "Ga14": 1.871, "Zn59": 2.161}, "bond_angles_degrees": [90.1, 129.6, 136.4]}], "end": [{"atom": "H271", "bonds_angstrom": {"Zn59": 1.662}}, {"atom": "H272", "bonds_angstrom": {"O84": 0.997}}, {"atom": "Zn59", "bonds_angstrom": {"H271": 1.662, "O112": 1.977, "O138": 1.989, "O241": 2.05}, "bond_angles_degrees": [95.2, 95.8, 98.0, 115.8, 117.8, 133.8]}, {"atom": "O84", "bonds_angstrom": {"H272": 0.997, "Ga14": 1.899, "Ga7": 2.028}, "bond_angles_degrees": [100.4, 107.8, 151.3]}]}, "near_atoms_in_HSE06_angstrom": {"start": {"H272": [0.67, -0.87, 0.29], "H271": [0.73, -1.56, 0.02], "O84": [-0.6, 0.7, 0.15], "Zn59": [-1.33, -0.98, -1.0], "Ga14": [-2.33, 1.02, 0.79], "Ga7": [0.86, 1.82, 0.09], "O138": [-3.03, -0.29, -0.36], "O113": [1.4, -0.02, 2.52], "O119": [2.64, 0.98, 0.24], "Ga2": [0.62, 0.59, -2.8], "O241": [-1.08, -0.1, -2.78], "O62": [-1.44, -1.67, 2.07], "O102": [0.87, 2.18, -1.76], "O90": [1.34, -1.04, -2.46], "Al169": [2.84, -0.25, 1.56], "Al182": [-0.15, -0.8, 3.01], "O112": [-0.88, -2.85, -0.62], "O105": [3.04, -1.72, 0.65], "Al179": [-1.12, -3.19, 1.11], "O225": [0.78, 2.75, 1.68], "O115": [-0.6, 0.94, 3.39], "In40": [2.91, -1.89, -1.47], "O134": [0.61, -3.24, 1.86], "O264": [-2.49, 2.8, 1.09], "Al149": [2.26, -3.22, 1.15], "Zn56": [-0.1, -2.14, -3.47], "O130": [1.97, -3.62, -0.62], "O117": [1.37, 4.8, 0.08], "Ga3": [-4.69, -0.88, -1.03], "O103": [4.42, -0.41, -1.97], "Ga25": [0.5, 4.68, 1.85], "Al150": [-2.46, 2.79, 6.68], "O236": [-2.59, 1.33, 8.85]}, "top, those over 0.1 Å from the start": {"H272": [0.0, 0.0, 0.0], "H271": [0.27, -0.83, -0.17], "O84": [-0.43, 1.27, 0.25], "Zn59": [-1.26, -1.16, -1.11], "Ga14": [-2.18, 1.15, 0.83], "Ga7": [1.09, 2.4, 0.02], "O138": [-2.79, -0.28, -0.27], "O119": [2.71, 1.12, 0.24], "O102": [1.0, 2.16, -1.9], "O90": [1.31, -1.11, -2.58], "Al169": [2.77, -0.2, 1.47], "O112": [-0.84, -3.01, -0.62], "O105": [2.74, -1.69, 0.56], "O225": [0.91, 2.95, 1.85], "In40": [2.81, -1.93, -1.52], "O264": [-2.56, 2.91, 1.2], "Zn56": [-0.07, -2.22, -3.55], "O130": [1.99, -3.82, -0.61], "O117": [1.54, 4.32, -0.35], "Ga3": [-4.46, -0.89, -0.94], "O103": [4.28, -0.43, -2.04], "Ga25": [0.37, 4.68, 2.19], "Al150": [-2.49, 2.75, 6.78], "O236": [-2.59, 1.4, 8.76]}, "end, those over 0.1 Å from the start": {"H272": [-0.11, 0.45, 0.0], "H271": [0.38, -0.68, -0.52], "O84": [-0.42, 1.32, 0.38], "Zn59": [-1.12, -1.16, -1.07], "Ga14": [-2.24, 1.12, 0.86], "Ga7": [1.22, 2.46, 0.05], "O138": [-2.72, -0.29, -0.28], "O119": [2.75, 1.14, 0.27], "O102": [0.98, 2.14, -1.83], "O90": [1.43, -1.1, -2.83], "Al169": [2.77, -0.2, 1.48], "O112": [-0.86, -3.07, -0.61], "O105": [2.74, -1.68, 0.56], "O225": [0.93, 2.95, 1.87], "In40": [2.74, -1.91, -1.53], "O264": [-2.56, 2.88, 1.2], "Zn56": [-0.07, -2.18, -3.6], "O130": [1.97, -3.8, -0.61], "O117": [1.6, 4.34, -0.31], "Ga3": [-4.4, -0.9, -0.91], "O103": [4.26, -0.43, -2.03], "Ga25": [0.38, 4.68, 2.2], "Al150": [-2.49, 2.72, 6.82], "O236": [-2.58, 1.44, 8.69]}}, "other_routes_in_r²SCAN": ["It came to the given one's energies again."], "run_times": ["r²SCAN relaxation in our DFT code (270 atoms): 85 s on 16 vCPUs (AMD EPYC).", "r²SCAN single point with a search for lower states in our DFT code, 4 runs (270 to 272 atoms): 133 to 493 s each on 16 vCPUs (AMD EPYC, Intel Xeon).", "sketches of the reaction's routes from a model of springs: 5 s on 2 vCPUs (AMD EPYC).", "searches for saddles and their ends with a learned potential, and not DFT (272 atoms): 12 s on one shared H100.", "r²SCAN single point in our DFT code, 2 runs (272 atoms): 48 to 59 s each on 16 vCPUs (AMD EPYC).", "r²SCAN relaxation of a reaction's end in our DFT code, 4 runs (272 atoms): 140 to 271 s each on 16 vCPUs (AMD EPYC, Intel Xeon).", "search of the reaction's routes with the learned potential PET-MAD (272 atoms): 922 s on 16 vCPUs (AMD EPYC).", "r²SCAN elastic band in our DFT code, 2 runs (272 atoms): 637 to 1,283 s each on 16 vCPUs (AMD EPYC).", "HSE06 relaxation in our DFT code (270 atoms): 25 s on one H200.", "HSE06 single point with a search for lower states in our DFT code (270 atoms): 588 s on 32 vCPUs (AMD EPYC).", "HSE06 relaxation of a reaction's end in our DFT code, 2 runs (272 atoms): 16 s each on one H200.", "HSE06 elastic band in our DFT code (272 atoms): 107 s on one H200.", "HSE06 single point with a search for lower states in our DFT code, 3 runs (272 atoms): 34 to 40 s each on one H200.", "HISS single point with a search for lower states in our DFT code, 3 runs (272 atoms): 51 to 66 s each on one H200.", "HISS single point with a search for lower states in our DFT code (270 atoms): 559 s on 32 vCPUs (AMD EPYC).", "RPBE single point with a search for lower states in our DFT code, 4 runs (270 to 272 atoms): 113 to 161 s each on 16 vCPUs (AMD EPYC, Intel Xeon).", "r²SCAN+rVV10 single point with a search for lower states in our DFT code, 4 runs (270 to 272 atoms): 158 to 311 s each on 16 vCPUs (AMD EPYC, Intel Xeon).", "r²SCAN displacements of hydrogen in our DFT code, 3 runs (272 atoms): 291 to 487 s each on 16 vCPUs (AMD EPYC, Intel Xeon)."]}